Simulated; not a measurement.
{"formula": "Ag2BiSbSe4", "space_group": "Imma", "property": "point defect", "of": {"defect": "Bi vacancy"}, "method": {"name": "r²SCAN supercell at one k-point, searched from several starting structures in PBEsol, corrected for its size, and set against HSE06's band edges", "program": "VASP 6.6.1, with our DFT code for the band edges and the permittivity, and pydefect 0.10.1 for the correction"}, "notes": ["Charges from +1 to −3 were calculated, in a supercell of 64 atoms whose images lie 11.6 Å apart. There, at one mean-value k-point, away from Γ, VASP relaxed 23 defect structures with PBEsol, and then, with r²SCAN, the best at each charge that the defect held. A relaxation stops, often at its first step in the second functional, once it is predicted to gain under 4 meV more in the first or 8 meV in the second, and that gain is counted. One that runs out of steps may have up to 50 meV left. The size correction (after Kumagai and Oba) uses a static permittivity of 80 to over 200 by axis.", "At a charge of −1 or above, the vacancy's holes can bond the anions around it in many ways. So further starting structures brought those anions together, or moved one towards the empty site. The most promising new structures, if any, were also relaxed in r²SCAN, and count where it finds them clearly lower. A still lower one isn't ruled out.", "Only the nearest neighbours are listed, so longer bonds may be left out.", "The remaining notes are on the crystal's structure and ground state.", "r²SCAN puts Cu's and Ag's filled d levels too high, so such a compound's gap is typically 0.6 to 1.1 eV too narrow, and can close."], "caution": "Some of these results are doubtful; see the notes after them.", "structure": {"cell": {"a": 8.181, "b": 8.224, "c": 11.604}, "sites": [["Ag", "4a", 0, 0, 0], ["Ag", "4c", 0.25, 0.25, 0.25], ["Bi", "4b", 0, 0, 0.5], ["Sb", "4d", 0.25, 0.25, 0.75], ["Se", "8h", 0, 0.0015, 0.246], ["Se", "8i", 0.2419, 0.25, 0.0007]], "relaxed_in": "r²SCAN", "starting_structure": "a calculated one from the Alexandria database"}, "values": {"host_band_gap_eV": 0.66, "stable_charges": [0, -1, -2, -3], "transition_levels": [{"charges": "0/-1", "above_valence_band_eV": 0.0, "below_conduction_band_eV": 0.66, "kind": "shallow acceptor"}, {"charges": "-1/-2", "above_valence_band_eV": 0.0, "below_conduction_band_eV": 0.66, "kind": "shallow acceptor"}, {"charges": "-2/-3", "above_valence_band_eV": 0.01, "below_conduction_band_eV": 0.65, "kind": "shallow acceptor"}], "formation_energy_with_fermi_level_at_valence_band_top_eV": {"0": 0.46, "-1": 0.46, "-2": 0.46, "-3": 0.47}, "formation_energy_with_fermi_level_in_mid_gap_eV": -0.52, "growth_for_these_energies": {"favours_the_defect": "most", "chemical_potentials_from_elements_at_0_K_eV": {"Bi": -1.02}, "in_equilibrium_with": ["the phases into which the crystal would decompose, in its place", "solid AgBiSe₂ from the Materials Project", "solid AgSe₂ (structure by analogy)"]}, "opposite_growth": {"chemical_potentials_from_elements_at_0_K_eV": {"Bi": -0.45}, "in_equilibrium_with": ["the phases into which the crystal would decompose, in its place", "elemental Ag", "solid AgBiSe₂ from the Materials Project", "solid Bi₂Se₃ from the Materials Project"], "adds_to_formation_energy_eV": 0.57}}, "ground_state": {"method": "r²SCAN", "program": "our DFT code", "energy_above_hull_meV_per_atom": 18, "magnetic_order": "none"}, "notes_on_the_results": {"notes": ["Aligned by the mean electrostatic potential, HSE06's valence-band top lies 0.22 eV below r²SCAN's, and its conduction-band bottom 0.07 eV above r²SCAN's, whose gap is 0.37 eV with the supercell's settings. These values leave out spin–orbit coupling, which narrows the ground state's gap by 0.08 eV. Unless it is said below, a deep level stays put while those edges move, so its depth changes by that edge's shift.", "The level (0/−1) is shallow: no deeper state of its hole was found by a search that began in PBEsol, and a hydrogen-like model with a calculated band mass of 0.31 free-electron masses binds it by under 0.01 eV. The level (−1/−2) is shallow: no deeper state of its hole was found by a search that began in PBEsol, and a hydrogen-like model with a calculated band mass of 0.31 free-electron masses binds it by under 0.01 eV. The level (−2/−3) is shallow: no deeper state of its hole was found by a search that began in PBEsol, and a hydrogen-like model with a calculated band mass of 0.31 free-electron masses binds it by under 0.01 eV.", "At a charge of −3, its 6 nearest Se (at first 2.95 Å away) move about 0.05 Å outwards.", "At a charge of −1 it or the atoms near it can rearrange, but the best such structure that was found misses being stable by 0.63 eV where it comes nearest: one Se atom nearby moves 1.0 Å towards the site, and then has 1 Se at 2.41 Å, 1 Ag at 2.73 Å and 1 Sb at 2.79 Å, while one other Se atom moves 0.9 Å towards the site.", "These energies put the crystal 18 meV per atom above its competing phases of other formulas, which is within the functional's error, so it is taken as level with them, which narrows the chemical potentials' range or fixes them.", "With the Fermi level at the valence-band top, the formation energy is 1.25 eV at a charge of +1. By these runs that charge is never stable, and in a larger cell the defect may not keep it.", "With the Fermi level less than 0.50 eV below the conduction-band bottom its energy is below zero, so it would form until it had pushed the Fermi level back."], "on_the_method": {"known_error": "This sort of defect wasn't checked systematically, but donors' levels deeper than 0.1 eV were 0.4 eV from measured ones on average, and anion vacancies' 0.6 eV; formation energies were 0.5 eV off for Schottky and Frenkel pairs, nearly all in halides, and a like calculation of neutral oxygen vacancies was 0.8 eV off."}}, "run_times": {"this_property": ["Our DFT code, HSE06 single point with band energies (16 atoms, 48 k-points, bands at 9 k-points): 6.2 min on 16 vCPUs (Intel Xeon).", "Our DFT code, HSE06 single point (16 atoms, 48 k-points): 3.6 min on 16 vCPUs (Intel Xeon).", "Our DFT code, r²SCAN single point with band energies (16 atoms, 48 k-points, bands at 4 k-points): 32 s on 4 vCPUs (Intel Xeon).", "Our DFT code, r²SCAN DFPT Γ-point phonons, permittivity and Born charges with their ground state (16 atoms, 72 k-points, 7×7×7 k-mesh for the density and further k-points of its own for the field's response): 9.0 min on 16 vCPUs (Intel Xeon).", "Our DFT code, r²SCAN DFPT Γ-point phonons with their ground state (16 atoms, 6×6×6 k-mesh): 6.0 min on 16 vCPUs (Intel Xeon).", "pydefect, finite-size charge corrections, 25 runs: 2 to 4 s each on 4 vCPUs, summing to 65 s.", "Its runs, timed or not, include those on the perfect crystal, and any on an element, but not those behind its hull of competing phases."]}}